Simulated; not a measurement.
{"formula": "Ni2ZrSi", "space_group": "Cmcm", "property": "relaxed structure and formation energy", "method": {"name": "r²SCAN", "program": "dft", "known_error": "On alloys and other crystals with few anions or none in our tests, it missed measured formation enthalpies by 0.05 eV per atom and volumes by 1.5% on average. Its competing phases and elements may have used any of our builds. Put on one zero, their energies agreed within 0.13 meV per atom in nine of ten, but about one magnetic run in fifty ended in another state."}, "notes": ["A learned potential took the relaxation's first steps, and DFT finished it. No distortion of lower symmetry was looked for, except any that an order of spins or orbitals brings, so the crystal may be unstable against one.", "The hull is built from a list of measured and predicted phases of these elements, in the same method. Most of those were relaxed by a learned potential and then loosely by DFT, which in a few left the potential's cell as it was.", "In our tests the cohesive energies of 22 transition metals missed by 0.4 eV per atom on average, and a compound carries its elements' errors in proportion.", "The states at the Fermi level are averaged over about 0.1 eV.", "Our list of phases has no other structure of this formula, so none was compared."], "structure": {"cell": {"a": 3.683, "b": 9.332, "c": 6.352}, "sites": [["Ni", "8f", 0, 0.1415, 0.0529], ["Zr", "4c", 0, 0.4337, 0.25], ["Si", "4c", 0, 0.7184, 0.25]], "relaxed_in": "r²SCAN", "before_relaxation": {"source": "a calculated one from the Alexandria database", "space_group": "Cmcm", "cell": {"a": 3.689, "b": 9.411, "c": 6.439}, "sites": [["Ni", "8f", 0, 0.1399, 0.0537], ["Zr", "4c", 0, 0.4359, 0.25], ["Si", "4c", 0, 0.7205, 0.25]]}}, "values": {"formation_energy_eV_per_atom": -0.738, "energy_above_hull_meV_per_atom": 67, "cohesive_energy_eV_per_atom": 5.65, "band_gap_eV": 0.0, "states_at_fermi_level_per_eV_per_atom": 0.61, "unenhanced_sommerfeld_coefficient_mJ_per_K2_per_mol_of_atoms": 1.45, "density_g_per_cm3": 7.2, "volume_Å3_per_atom": 13.65, "magnetic_order": "none", "dimensions_of_bonding": 3, "is_polar": false, "nearest_neighbours_Å": {"Ni–Si": 2.33, "Zr–Si": 2.66}, "neighbours": {"Ni": "3 Si (1 at 2.33 and 2 at 2.34 Å), 4 Ni (1 at 2.50, 1 at 2.73 and 2 at 2.82 Å) and 5 Zr (2 at 2.75, 2 at 2.95 and 1 at 3.00 Å)", "Zr": "3 Si (1 at 2.66 and 2 at 2.73 Å), 10 Ni (4 at 2.75, 4 at 2.95 and 2 at 3.00 Å) and 2 Zr at 3.41 Å", "Si": "6 Ni (2 at 2.33 and 4 at 2.34 Å) and 3 Zr (1 at 2.66 and 2 at 2.73 Å)"}, "shortest_distances_of_other_pairs_Å": {"Si–Si": 3.68}, "lowest_mixture_of_other_formulas": [{"formula": "Zr6Ni16Si7", "space_group": "Fm-3m", "share_of_atoms": 0.604, "formation_energy_eV_per_atom": -0.787, "structure_is_from": "the Materials Project"}, {"formula": "ZrNiSi", "space_group": "Pnma", "share_of_atoms": 0.312, "formation_energy_eV_per_atom": -0.936, "structure_is_from": "the Materials Project"}, {"formula": "ZrNi3", "space_group": "P6_3/mmc", "share_of_atoms": 0.083, "formation_energy_eV_per_atom": -0.441, "structure_is_from": "the Materials Project"}], "energy_above_that_mixture_meV_per_atom": 67}, "notes_on_the_results": {"notes": ["The formation energy is relative to ferromagnetic fcc Ni, ω-Zr (lower in r²SCAN than its usual form) and diamond Si.", "No lower state came from starting with parallel or opposed spins."]}, "run_times": {"relaxation_and_ground_state": ["The learned potential PET-OMat, first guess at the structure, which DFT may not use (8 atoms): 9 s on 4 vCPUs (AMD EPYC).", "r²SCAN single point, 9 runs (8 atoms): from 13 s (80 k-points, spin-polarised) to 28 s (288 k-points, spin-polarised, light settings) on 4 vCPUs (Intel Xeon), summing to 3.3 min.", "r²SCAN single point, 2 runs (16 atoms, 144 k-points, spin-polarised, light settings): 14 to 23 s each on 16 vCPUs (Intel Xeon).", "r²SCAN relaxation (8 atoms, 320 k-points, 6 steps): 11 s on 16 vCPUs (Intel Xeon).", "r²SCAN single point with band energies (8 atoms, 480 k-points, bands at 332 k-points): 11 s on 16 vCPUs (Intel Xeon).", "Together these used 30 vCPU-minutes."]}}